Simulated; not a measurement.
{"formula": "Tl2BaSnTe4", "space_group": "I-42m", "property": "phonon spectrum", "method": {"name": "harmonic phonons by finite displacements in r²SCAN+rVV10", "program": "Our DFT code for the forces and phonopy 4.13 for the interpolation, with our own scripts for the force constants and sums", "known_error": "In our tests of r²SCAN, 11 of 136 crystals with a measured structure had an imaginary mode, and in 7 crystals whose lowest mode was at 20i to 73i cm⁻¹, VASP's lay within 9 cm⁻¹ of it."}, "notes": ["The force constants are from frozen waves at 4 distinct wavevectors, on a superlattice that is at least 14 Å across.", "The LO–TO splitting is from Born charges and ε∞ found by perturbation theory in our DFT code with r²SCAN.", "The optical frequencies at Γ are without the shift of the longitudinal modes.", "The zone's boundary is listed only where a wave doubles the cell.", "The dispersion's lines are in the reciprocal axes of the conventional cell, and run from Γ up to the wave that doubles the primitive cell. A point with * is interpolated, which is least sure for the lowest branches, and can make a real mode imaginary. At ζ = 0 the longitudinal modes have their shift for that direction.", "A negative frequency is an imaginary one.", "Wavevectors q are in the reciprocal axes of the conventional cell.", "The vibrations are calculated without spin–orbit coupling, which can shift them with such heavy atoms.", "The remaining notes are on the crystal's structure and ground state.", "Without spin–orbit coupling, a narrow gap in r²SCAN+rVV10 of a compound of Sb, Te, Hg or Tl can be too wide as well as too narrow.", "With spin–orbit coupling a gap in r²SCAN+rVV10 is usually too narrow, so it needn't be nearer the real one than the gap without."], "caution": "Some of these results are doubtful; see the notes after them.", "values": {"has_imaginary_modes": true, "most_imaginary_frequency_cm-1": -16, "most_imaginary_at": "q = (0, 0, 1)", "highest_frequency_cm-1": 176, "optical_frequencies_at_gamma_cm-1": [12, 29, 29, 36, 45, 45, 54, 54, 66, 75, 80, 80, 82, 94, 98, 98, 115, 120, 170, 170, 170], "highest_longitudinal_frequency_at_gamma_cm-1": 176, "frequencies_at_zone_boundary_cm-1": {"q = (0, 0, 1)": [-16, 18, 18, 36, 38, 38, 57, 58, 58, 65, 65, 72, 80, 80, 80, 85, 91, 91, 99, 111, 122, 173, 173, 174], "q = (1/2, 0, 1/2)": [15, 19, 26, 32, 35, 36, 41, 51, 54, 58, 58, 69, 76, 78, 82, 83, 96, 96, 102, 114, 121, 170, 172, 173], "q = (1/2, 1/2, 0)": [16, 24, 24, 27, 36, 36, 47, 50, 54, 56, 59, 72, 75, 79, 80, 88, 94, 99, 99, 111, 120, 169, 171, 175]}, "dispersion_cm-1": {"(ζ, 0, 0)": {"ζ = 0": [0, 0, 0, 12, 29, 30, 36, 45, 45, 54, 56, 66, 75, 80, 82, 89, 94, 98, 110, 115, 120, 170, 170, 175], "ζ = 1/4*": [4, 8, 15, 24, 29, 31, 41, 45, 46, 53, 55, 67, 75, 80, 84, 88, 94, 99, 107, 114, 120, 170, 171, 174], "ζ = 1/2*": [-8, 14, 24, 26, 34, 39, 48, 49, 50, 58, 58, 71, 77, 79, 83, 84, 95, 98, 102, 112, 121, 171, 172, 173], "ζ = 3/4*": [-14, 17, 21, 32, 38, 38, 54, 57, 60, 62, 62, 73, 76, 80, 81, 83, 93, 94, 99, 111, 122, 173, 173, 173], "ζ = 1": [-16, 18, 18, 36, 38, 38, 57, 58, 58, 65, 65, 72, 80, 80, 80, 85, 91, 91, 99, 111, 122, 173, 173, 174]}, "(ζ, ζ, 0)": {"ζ = 0": [0, 0, 0, 12, 29, 30, 36, 45, 45, 54, 56, 66, 75, 80, 82, 89, 94, 98, 110, 115, 120, 170, 170, 175], "ζ = 1/8*": [7, 10, 14, 15, 30, 30, 39, 45, 46, 52, 56, 67, 75, 78, 85, 88, 94, 98, 108, 115, 120, 170, 170, 175], "ζ = 1/4*": [12, 17, 19, 21, 32, 35, 43, 46, 48, 51, 57, 69, 75, 78, 85, 88, 94, 99, 105, 114, 120, 170, 170, 175], "ζ = 3/8*": [15, 22, 23, 25, 34, 39, 43, 50, 53, 53, 58, 71, 75, 78, 82, 88, 94, 99, 101, 112, 120, 169, 171, 175], "ζ = 1/2": [16, 24, 24, 27, 36, 36, 47, 50, 54, 56, 59, 72, 75, 79, 80, 88, 94, 99, 99, 111, 120, 169, 171, 175]}, "(0, 0, ζ)": {"ζ = 0": [0, 0, 0, 12, 29, 29, 41, 45, 45, 54, 54, 66, 75, 80, 80, 82, 94, 98, 98, 120, 133, 170, 170, 176], "ζ = 1/4*": [7, 7, 11, 24, 31, 31, 45, 46, 46, 55, 55, 60, 75, 80, 80, 82, 98, 98, 98, 119, 130, 170, 170, 175], "ζ = 1/2*": [3, 13, 13, 33, 35, 35, 51, 51, 54, 58, 58, 59, 73, 80, 80, 83, 96, 96, 101, 119, 123, 171, 171, 174], "ζ = 3/4*": [-13, 16, 16, 35, 37, 37, 56, 56, 56, 63, 63, 72, 73, 80, 80, 85, 93, 93, 101, 114, 122, 173, 173, 173], "ζ = 1": [-16, 18, 18, 36, 38, 38, 57, 58, 58, 65, 65, 72, 80, 80, 80, 85, 91, 91, 99, 111, 122, 173, 173, 174]}}, "density_of_states": {"bin_width_cm-1": 10, "percent_of_modes": [1, 6, 6, 10, 6, 14, 3, 10, 9, 10, 3, 4, 4, 0, 0, 0, 2, 11], "percent_imaginary": 0.9}, "mean_frequency_cm-1": null, "zero_point_energy_meV_per_atom": null, "vibrational_entropy_J_per_K_mol_atoms": null, "isochoric_heat_capacity_J_per_K_mol_atoms": null}, "structure": {"cell": {"a": 8.186, "c": 8.383}, "sites": [["Tl", "4c", 0, 0.5, 0], ["Ba", "2a", 0, 0, 0], ["Sn", "2b", 0, 0, 0.5], ["Te", "8i", 0.1977, 0.1977, 0.308]], "relaxed_in": "r²SCAN+rVV10", "starting_structure": "a calculated one, made by putting other elements into a structure from the Materials Project or the Crystallography Open Database and relaxing it with the learned potential PET-OMat"}, "ground_state": {"method": "r²SCAN+rVV10", "program": "our DFT code", "energy_above_hull_meV_per_atom": 0, "magnetic_order": "none"}, "notes_on_the_results": {"notes": ["There are imaginary modes at 1 of the 4 wavevectors that were calculated. The lowest calculated mode is 16i cm⁻¹ at the zone-boundary point q = (0, 0, 1). It has 78% of its kinetic energy on Tl and 22% on Te. Tl moves furthest. So the crystal would probably distort at 0 K, unless zero-point motion prevents it. Heat can make such a structure stable, which harmonic phonons can't show.", "The sums over the modes don't count as values, since they need every mode to be real. With every imaginary mode, which is 0.9% of all, taken as a real one of the same size, the sums over the zone give a mean frequency of 77 cm⁻¹, a zero-point energy of 14.3 meV per atom, and at 298 K an entropy of 55.2 and a heat capacity of 24.6 J/(K·mol of atoms). The lowest gap in the spectrum runs from 133 to 169 cm⁻¹."]}, "run_times": {"this_property": ["Our DFT code, r²SCAN+rVV10 single point (8 atoms, 6×6×6 k-mesh): 52 s on 4 vCPUs (Intel Xeon).", "Our DFT code, r²SCAN+rVV10 single point, 36 runs: from 14 s (8 atoms, 6×6×6 k-mesh) to 78 s (16 atoms, 108 k-points) on 16 vCPUs, summing to 27 min.", "Our DFT code, r²SCAN DFPT permittivity and Born charges with their ground state (8 atoms, 192 k-points, further k-points of its own for the field's response): 69 s on 16 vCPUs (Intel Xeon).", "phonopy, phonon spectrum and thermal properties from given force constants (8 atoms): 2 s on 4 vCPUs (AMD EPYC).", "phonopy, phonon density of states from given force constants (8 atoms): 1 s on 4 vCPUs (AMD EPYC).", "phonopy, phonon dispersion from given force constants (8 atoms): 1 s on 4 vCPUs (AMD EPYC).", "Together these used 7.6 vCPU-hours."]}}